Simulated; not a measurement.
{"fragment": "SiF4", "formula": "SiF4", "covered_by": "F*, 16 in the cell, or 10.2 a nm²", "face": "IrSi(011)", "about": "Part of a network of reactions for the thermal atomic layer deposition of IrSi on itself. The slab was cut from the crystal at rev-vdW-DF2's lattice (a = 5.556, b = 3.295, c = 6.265 Å), and is 7.4 Å thick, with its lowest 50% of atoms held and Si outermost. In rev-vdW-DF2 it had the lowest surface energy, by only 1 to 3%, of 38 endings of 9 low-index faces that aren't polar, each in its smallest cell, at chemical potentials midway between those of the film's equilibria with its two neighbouring solids. In rev-vdW-DF2's tests of this slab with Cl, CO and an adatom, a finer k-mesh than the energies' moved an energy of adsorption by up to 0.03 eV (1.6%), and more held layers by 0.07 eV (4.1%), where the percentages are of those energies' mean size.", "method": "Plane-wave PAW DFT in our DFT code. rev-vdW-DF2 made the structures and vibrations, from starts that learned potentials proposed, and r²SCAN+rVV10, optB88-vdW and RPBE are single points on those structures. optB88-vdW is close kin to rev-vdW-DF2, so their agreement shows little. RPBE has no dispersion, so it binds large fragments too weakly, to the slab and to each other. A star marks what is adsorbed. Energies are electronic, with no zero-point energy unless they say so. PET-MAD ran with D3 dispersion. The slab is Ir48Si48, with its lowest 48 atoms held, in a cell of 1.57 nm² by 27.5 Å, with a dipole correction. Its k-mesh is 2×2 shifted for structures and 2×2 shifted for energies, which are extrapolated from a Gaussian smearing of 0.2 eV. Each energy had a search for lower electronic states. rev-vdW-DF2's also tested for a magnet, and the other methods have spin only where it found one. In a bond or a structure the slab's atoms are marked (s) and the layer's (l), and z is from the slab's highest atom under the layer alone. Atoms count as bonded within 1.22 times the sum of their covalent radii plus 0.1 Å, and hollows of different stacking aren't told apart. Wavenumbers are with the slab held still, so by the reduced mass the stretch of a bond to one of its atoms is too low, by up to about half where that atom is much the lighter. The layer is held still too, so the stretch of a heavy atom's bond to one of its light atoms can be several times too low. The layer's copies are spectators, and whatever the equation names is added to them. Every structure has that same count, which stay whole on the slab but are arranged anew, and its energy is taken against the layer alone, as its own search arranged it, which needn't be the lowest way. What is added can squeeze the spectators into the rest of a small cell, which can cost more than on a wide face at this coverage. Only a metal atom that is added, bare or in a complex, may bond to spectators, and not if one of its ligands is their like. Any other bond to one counts as another species, and so as another step. Whether such a layer would form, or last at a process's temperature, isn't tested here.", "the_layer_alone_in_rev-vdW-DF2": {"copies_by_their_bonds": {"F to 1 Si": 14, "F to 1 Ir and 1 Si": 2}, "it_rebuilds_the_face": "It moves atoms of the slab by up to about 1.5 Å."}, "known_errors": ["Against 9 binding energies of H, O and small molecules on Ru, Rh and Ir, derived from measurements, the mean absolute error was 0.33 eV (29% of the mean size) in rev-vdW-DF2, 0.49 (43%) in r²SCAN+rVV10, 0.33 (29%) in optB88-vdW and 0.29 (25%) in RPBE. In rev-vdW-DF2, all of them were too strong. RPBE's error is mostly that of NH₃ and two alkanes, which it binds too weakly or not at all. In rev-vdW-DF2, 7 differences between them of over 0.2 eV (0.61 on average) were 25% off, and 100% had the right sign. So rev-vdW-DF2 missed our pass mark (0.2 eV and 25%, with differences under 50% off and 85% right in sign). Trends between faces are barely tested. No measured case had a halogen, a precursor or a large ligand, or was on Mo or a compound.", "That check is of clean faces. Among spectators only two values were checked, water's binding among O on Ru and CO's barrier to burning among O on Rh (with 0.44 of a layer, against the measured 0.5), and the mean absolute error was 0.18 eV (20% of the mean size) in rev-vdW-DF2, 0.33 (37%) in r²SCAN+rVV10, 0.18 (21%) in optB88-vdW and 0.27 (30%) in RPBE. These are too few for a pass.", "A lower arrangement may exist. A fragment that is no step's reactant has seldom had such a start.", "Of 161 random states and tops on covered faces, a search twice as long from another seed found one lower by over 0.1 eV for 29 (18%), by 1.12 eV at most, and only a higher one for 25. It found one for 1 of the 2 that had none.", "In 14 random cases with no spin in the narrower cells, VASP's r²SCAN+rVV10 gave the saddles' heights over their two ends within 0.008 eV of this program's on average (1.0% of their mean size), and 0.04 eV at worst."], "search": "The learned potential PET-MAD relaxed 112 starts, and then 160 changes to the lowest. The starts brought the free molecule down onto the layer or into a hole in it, or took its poses from the clean face, so a lower form may lie behind a barrier. Some were set aside, as one of the slab's atoms left its site (26 starts); a spectator rose out of contact with the slab (7 starts). Another learned potential relaxed the lowest again. DFT relaxed 5 of the proposed structures.", "reaction": "SiF4(g) → SiF4*", "its_energy_eV": {"covered": {"rev-vdW-DF2": -0.19, "r²SCAN+rVV10": -0.27, "optB88-vdW": -0.3, "RPBE": 0.07, "range": "0.37 eV, 178% of their mean size (0.11 eV without RPBE)", "signs": "differ, but only by RPBE's"}, "clean": {"rev-vdW-DF2": -0.24, "r²SCAN+rVV10": -0.33, "optB88-vdW": -0.31, "RPBE": 0.1}}, "rise_from_the_clean_face_eV": {"rev-vdW-DF2": 0.05, "r²SCAN+rVV10": 0.06, "optB88-vdW": 0.02, "RPBE": -0.03, "range": "0.09 eV, of values near zero (0.04 eV without RPBE)", "signs": "too near zero to tell"}, "in_rev-vdW-DF2": {"bonded": "it lies clear of the slab", "bonded_on_the_clean_face": "no bond to the slab", "bonds_to_the_slab_Å": "none, and the nearest contact is 3.69 Å", "own_bonds_Å": {"F1–Si2": 1.58, "Si2–F3": 1.57, "Si2–F4": 1.57, "Si2–F5": 1.57}, "bader_charge_e": -0.0, "bader_charges_e": {"F1": -0.83, "Si2": 3.32, "F3": -0.83, "F4": -0.83, "F5": -0.83}, "work_function_eV": {"the_layer_alone": 7.11, "with_it": 7.11}, "wavenumbers_cm-1": "15 21 32 39 43 54 251 253 364 367 368 755 974 983 987", "to_the_nearest_spectators_Å": ["F5–F(l) 2.98", "F1–F(l) 2.98", "F1–F(l) 3.05"], "structure_Å": "F1 0.00 0.00 2.50; Si2 0.84 -0.84 3.53; F3 2.07 0.01 4.03; F4 -0.06 -1.21 4.76; F5 1.35 -2.16 2.84; F(l) 0.88 -3.58 0.26; F(l) 0.65 2.57 1.14; F(l) -1.59 1.56 0.43"}, "doubts": ["Some of these results are doubtful; see the notes after them."], "notes_on_the_results": {"doubts": ["SiF4*, with the layer, moves an atom of the slab by about 2.08 Å, so it doesn't simply lie on the face as that was cut."]}, "run_times": ["a search for a fragment's layers with the learned potential PET-MAD (120 atoms): 2,787 s on 16 vCPUs (AMD EPYC).", "anneals by molecular dynamics, and relaxations with a learned potential, and not DFT (112 atoms): 114 s on one shared H100.", "relaxations with a learned potential, and not DFT, 2 runs (112 to 117 atoms): 1 to 2 s each on one shared H100.", "rev-vdW-DF2 relaxation of a slab in our DFT code, 10 runs (112 to 117 atoms): 133 to 1,394 s each on 16 vCPUs (AMD EPYC, Intel Xeon).", "rev-vdW-DF2 single point on a slab in our DFT code, with a search for lower electronic states, 6 runs (112 to 117 atoms): 28 to 553 s each on 16 vCPUs (AMD EPYC, Intel Xeon).", "a search for a fragment's poses with the learned potential PET-MAD (101 atoms): 433 s on 16 vCPUs (AMD EPYC).", "a search for a fragment's poses among spectators with the learned potential PET-MAD (117 atoms): 1,532 s on 16 vCPUs (AMD EPYC).", "r²SCAN+rVV10 single point on a slab in our DFT code, with a search for lower electronic states, 3 runs (112 to 117 atoms): 160 to 420 s each on 16 vCPUs (AMD EPYC, Intel Xeon).", "optB88-vdW single point on a slab in our DFT code, with a search for lower electronic states, 3 runs (112 to 117 atoms): 43 to 70 s each on 16 vCPUs (AMD EPYC, Intel Xeon).", "RPBE single point on a slab in our DFT code, with a search for lower electronic states, 3 runs (112 to 117 atoms): 45 to 125 s each on 16 vCPUs (Intel Xeon).", "rev-vdW-DF2 force constants of an adsorbate by finite differences in our DFT code (117 atoms): 825 s on 16 vCPUs (Intel Xeon)."]}